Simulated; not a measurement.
{"material": "amorphous SiO₂/largely crystalline HfO₂ with an oxide layer of 50% Dy and 50% Ta", "family": "dipole layers between amorphous silica and largely crystalline hafnia", "design": {"dopant": "Ta", "codopant": "Dy", "share": 50}, "added_cations_1e14_per_cm2": {"Dy": 3.63, "Ta": 3.63}, "method": "Learned potentials made this structure. NEP89 quenched the two films, and PET-MAD relaxed them, and then, with every mass set to 25 u, melted the middle of the stack at 5000 K, held it at 3200 K for 4.5 ps, cooled it to 1400 K in 9 ps and then to 100 K, and relaxed it. r²SCAN in our DFT code at 500 eV (PAW, Γ point, dipole correction) then relaxed it for up to 12 steps, towards 0.12 eV/Å. Atoms tagged 0 stayed where the potentials put them, and those tagged 2 moved as one body. The undoped stacks' and crystalline oxides' values were calculated beforehand in our DFT code, with the same PAW files. A threshold shift is the vacuum step of a blank, which is the same stack with a layer of HfO₂, less this stack's. The learned potential is poor for open 4f shells, so it melted Y in place of Dy, and only the DFT relaxation tells the two apart. There Dy is trivalent, with its 4f electrons held in the core, so their levels are left out of the gap.", "check_against_measurements": "This method missed its check: for six elements, differences between mean shifts were 0.32 V off, where 0.25 was allowed and predicting no change gives 0.44. That supports a large change's direction, and not its size. The other quantities are unchecked. Measured with Dy alone, in other stacks: about −0.25 V from a 1 nm cap, of which an unknown share reached the interface (Van Elshocht et al., Journal of Vacuum Science and Technology B 27, 209, 2009).", "limits": "There is no silicon channel, gate metal or fixed charge, and the layer was put at the interface by hand. The potentials have no explicit long-range electrostatics. PET-MAD's energies favour large dipoles more than r²SCAN's do, so it probably exaggerates differences between layers. The slab's free faces can set its gap. The melt's height is fixed by an assumed volume for each oxide, which the added thickness mostly repeats.", "note": "This is one small glass. Its step scatters from glass to glass by 0.6 to 1.2 V, depending on the layer, so only the mean of many is a prediction. A state's shares are as our DFT code divides it among the atoms, and another division would give other shares.", "caution": "Some of these results are doubtful; see the notes after them.", "zero_of_the_shifts": "The blank only adds HfO₂ to HfO₂, which should shift nothing, yet its vacuum step lies 0.26 ± 0.05 V from that of the stack with no layer, for an unknown cause. So the zero of these shifts is unsure by about that much, and those from the blank were mostly more negative than the measured ones. This layer's mean shift is negative from the blank and positive from the stack with no layer, so the calculation doesn't show which way it moves a threshold.", "threshold_shift_of_all_cells_V": {"mean": -0.116, "standard_error": 0.074, "cells": 128, "mean_from_the_stack_with_no_layer": 0.149}, "r2SCAN": {"vacuum_step_hafnia_less_silica_eV": -1.865, "slab_gap_eV": 3.688, "highest_filled_state_shares": {"Si": 0.03, "O": 0.95, "Hf": 0.0, "Dy": 0.02, "Ta": 0.0}, "lowest_empty_state_shares": {"Si": 0.0, "O": 0.35, "Hf": 0.26, "Dy": 0.01, "Ta": 0.38}, "threshold_shift_V": 0.321, "largest_force_left_eV_per_angstrom": 0.118, "dopants": {"Dy": {"effective_coordination_number": 5.23, "oxygen_bond_angstrom": 2.262, "share_of_its_oxygens_on_Si": 0.47, "share_of_its_oxygens_on_Hf": 0.2}, "Ta": {"effective_coordination_number": 4.6, "oxygen_bond_angstrom": 1.915, "share_of_its_oxygens_on_Si": 0.26, "share_of_its_oxygens_on_Hf": 0.42}}, "Si_O_Si_bridges": 43, "oxygens_on_one_Si": 10, "O_O_bonds": 0}, "structure_from_the_learned_potentials": {"cell_angstrom": [10.5, 10.5, 29.0], "elements": "Si O Si Si Si O O O O Si O O Si O O O O O Si O O Si O O Si Si O Si O Si O O O O Si O O Si O Si O O O Si Si O Si Si Si O Si O O O Si O O O O O O O O Si O O O O O Si O O Hf O Hf O O O O O O Hf O O O Hf Hf O Hf O O Hf Hf Hf O O Hf O Hf O O Hf Hf Hf O Hf O O O Hf O O Hf Hf Hf O O O O O O Hf O O Hf O O O O O O O O O O Hf O O Hf Hf O O O O O O Dy Dy Ta O O Ta Ta O O O O O Dy O O Dy O O O O Ta O", "tags": "000010011100010000011100110110011101101110000110110000111001101111001000221212122212212122222111211121122122221122122121122111222221111112111111111111111111111111111111", "positions_angstrom": [[8.664, 9.329, 6.071], [10.185, 8.838, 6.01], [7.684, 6.596, 5.924], [7.259, 2.282, 8.35], [7.487, 7.577, 11.513], [2.057, 10.131, 5.992], [5.978, 1.662, 7.556], [2.218, 5.786, 10.89], [6.914, 6.19, 11.993], [2.77, 2.37, 8.952], [9.453, 3.037, 5.077], [3.985, 9.291, 7.467], [4.941, 5.082, 6.097], [9.997, 10.132, 9.719], [10.035, 4.465, 7.326], [1.264, 8.725, 8.056], [8.048, 9.364, 7.591], [1.68, 3.224, 8.123], [7.469, 8.053, 8.39], [6.194, 8.712, 11.816], [3.665, 7.468, 9.628], [2.108, 9.854, 12.193], [6.226, 5.941, 5.581], [8.746, 0.332, 5.46], [5.19, 4.351, 9.027], [3.738, 6.348, 10.828], [8.416, 2.32, 7.234], [8.746, 0.495, 10.377], [4.171, 3.112, 9.078], [5.539, 1.998, 6.01], [4.389, 0.881, 5.74], [10.291, 5.738, 11.993], [0.322, 7.598, 10.189], [8.22, 1.824, 9.602], [3.386, 0.126, 6.781], [2.243, 2.223, 10.497], [0.222, 4.97, 9.641], [2.026, 5.938, 5.944], [1.164, 8.853, 13.072], [5.959, 10.048, 10.855], [6.674, 3.703, 8.936], [6.88, 1.986, 5.087], [7.811, 8.13, 5.322], [4.512, 8.522, 8.768], [0.859, 4.606, 8.24], [9.023, 0.802, 11.955], [1.999, 2.343, 12.091], [1.22, 8.806, 6.434], [10.495, 4.62, 13.139], [4.831, 5.246, 10.325], [9.922, 4.499, 5.697], [8.8, 5.603, 5.302], [1.813, 5.718, 7.545], [5.887, 7.891, 8.25], [0.647, 6.106, 10.687], [0.873, 3.407, 12.538], [7.373, 10.153, 10.116], [4.932, 5.23, 7.7], [3.539, 5.602, 5.479], [1.908, 9.621, 10.583], [1.563, 0.856, 12.569], [0.9, 5.006, 5.181], [4.814, 9.779, 9.785], [0.736, 9.045, 9.589], [7.851, 7.68, 9.92], [8.687, 8.146, 12.391], [4.967, 3.49, 5.786], [1.839, 7.519, 5.691], [3.588, 9.592, 12.795], [8.409, 1.913, 5.663], [7.998, 6.759, 7.538], [3.024, 1.074, 8.025], [6.306, 5.138, 22.397], [7.418, 3.388, 22.107], [7.076, 10.404, 19.268], [10.14, 10.385, 21.909], [7.789, 9.895, 17.286], [7.749, 1.638, 23.921], [3.483, 2.214, 19.646], [4.94, 1.635, 23.873], [10.138, 3.38, 21.905], [3.642, 10.385, 23.496], [10.364, 7.035, 18.808], [2.17, 10.384, 22.104], [7.42, 10.39, 22.107], [3.49, 5.34, 17.068], [1.055, 1.635, 22.386], [1.854, 4.334, 17.823], [1.056, 8.635, 22.389], [2.498, 8.636, 23.918], [2.497, 1.638, 23.912], [8.894, 3.385, 23.494], [1.056, 5.134, 22.387], [9.176, 6.091, 20.033], [3.842, 5.3, 19.345], [6.296, 8.702, 20.297], [6.307, 8.639, 22.395], [9.184, 4.225, 19.308], [0.41, 10.261, 19.572], [7.787, 6.974, 18.873], [4.89, 10.388, 21.913], [1.969, 6.843, 19.561], [0.643, 3.41, 19.042], [8.894, 10.387, 23.496], [7.751, 5.136, 23.923], [3.662, 8.75, 17.634], [10.192, 1.636, 23.865], [4.941, 5.136, 23.872], [2.169, 6.885, 22.105], [6.304, 1.638, 22.396], [5.106, 10.159, 18.434], [6.0, 3.452, 13.994], [3.643, 6.884, 23.497], [3.64, 3.385, 23.496], [3.984, 0.362, 19.943], [10.137, 6.884, 21.905], [4.94, 8.635, 23.868], [3.666, 7.978, 19.759], [2.497, 5.135, 23.918], [6.301, 5.168, 20.337], [8.112, 1.553, 18.625], [8.896, 6.885, 23.497], [7.75, 8.641, 23.922], [0.826, 1.652, 20.163], [4.917, 3.595, 19.771], [5.966, 3.712, 18.088], [4.889, 6.885, 21.912], [10.192, 5.133, 23.862], [4.889, 3.385, 21.913], [2.169, 3.387, 22.1], [10.192, 8.63, 23.865], [4.025, 6.743, 12.355], [10.278, 2.264, 17.569], [7.484, 6.089, 14.846], [9.61, 0.758, 15.021], [9.006, 8.283, 17.814], [5.966, 1.462, 20.238], [7.418, 6.889, 22.112], [7.875, 3.41, 17.842], [5.463, 6.937, 19.609], [3.108, 9.073, 15.86], [2.441, 10.151, 18.806], [8.933, 9.504, 19.602], [4.971, 7.063, 17.659], [7.304, 10.353, 14.001], [3.297, 2.78, 13.0], [7.987, 2.106, 13.907], [5.689, 5.957, 13.697], [5.548, 9.874, 13.605], [10.384, 9.976, 17.592], [4.839, 0.825, 14.754], [9.194, 5.822, 15.329], [9.17, 0.885, 16.837], [9.116, 4.036, 13.789], [7.856, 2.265, 16.141], [1.101, 8.557, 20.352], [8.975, 4.774, 16.793], [9.505, 7.578, 15.99], [9.582, 9.663, 13.413], [0.467, 5.539, 14.418], [0.907, 5.188, 20.286], [2.945, 7.765, 14.192], [3.755, 5.973, 15.218], [2.355, 7.031, 17.628], [5.645, 0.649, 11.978], [3.865, 3.438, 16.042], [4.43, 2.624, 14.511], [5.317, 8.188, 14.324]]}, "structure_after_r2SCAN": {"cell_angstrom": [10.5, 10.5, 29.0], "elements": "Si O Si Si Si O O O O Si O O Si O O O O O Si O O Si O O Si Si O Si O Si O O O O Si O O Si O Si O O O Si Si O Si Si Si O Si O O O Si O O O O O O O O Si O O O O O Si O O Hf O Hf O O O O O O Hf O O O Hf Hf O Hf O O Hf Hf Hf O O Hf O Hf O O Hf Hf Hf O Hf O O O Hf O O Hf Hf Hf O O O O O O Hf O O Hf O O O O O O O O O O Hf O O Hf Hf O O O O O O Dy Dy Ta O O Ta Ta O O O O O Dy O O Dy O O O O Ta O", "tags": "000010011100010000011100110110011101101110000110110000111001101111001000221212122212212122222111211121122122221122122121122111222221111112111111111111111111111111111111", "positions_angstrom": [[8.664, 9.329, 6.071], [10.185, 8.838, 6.01], [7.684, 6.596, 5.924], [7.259, 2.282, 8.35], [7.524, 7.487, 11.467], [2.057, 10.131, 5.992], [5.978, 1.662, 7.556], [2.206, 5.796, 10.898], [6.942, 6.081, 11.862], [2.771, 2.361, 8.936], [9.453, 3.037, 5.077], [3.985, 9.291, 7.467], [4.941, 5.082, 6.097], [10.021, 10.108, 9.701], [10.035, 4.465, 7.326], [1.264, 8.725, 8.056], [8.048, 9.364, 7.591], [1.68, 3.224, 8.123], [7.469, 8.053, 8.39], [6.246, 8.632, 11.769], [3.662, 7.44, 9.588], [2.189, 9.725, 12.152], [6.226, 5.941, 5.581], [8.746, 0.332, 5.46], [5.189, 4.33, 9.009], [3.733, 6.324, 10.78], [8.416, 2.32, 7.234], [8.751, 0.453, 10.334], [4.174, 3.094, 9.066], [5.539, 1.998, 6.01], [4.389, 0.881, 5.74], [10.29, 5.652, 11.982], [0.298, 7.574, 10.189], [8.217, 1.796, 9.597], [3.386, 0.126, 6.781], [2.266, 2.106, 10.462], [0.222, 4.954, 9.639], [2.026, 5.938, 5.944], [1.257, 8.676, 12.988], [5.997, 9.999, 10.853], [6.68, 3.697, 8.944], [6.88, 1.986, 5.087], [7.811, 8.13, 5.322], [4.512, 8.522, 8.768], [0.859, 4.606, 8.24], [9.024, 0.709, 11.922], [2.013, 2.192, 12.048], [1.22, 8.806, 6.434], [10.53, 4.466, 13.052], [4.807, 5.203, 10.31], [9.922, 4.499, 5.697], [8.8, 5.603, 5.302], [1.813, 5.718, 7.545], [5.887, 7.891, 8.25], [0.632, 6.086, 10.689], [0.861, 3.248, 12.418], [7.383, 10.109, 10.064], [4.932, 5.23, 7.7], [3.539, 5.602, 5.479], [1.952, 9.543, 10.545], [1.578, 0.703, 12.533], [0.9, 5.006, 5.181], [4.814, 9.752, 9.817], [0.746, 9.008, 9.579], [7.904, 7.665, 9.893], [8.72, 8.004, 12.374], [4.967, 3.49, 5.786], [1.839, 7.519, 5.691], [3.67, 9.496, 12.744], [8.409, 1.913, 5.663], [7.998, 6.759, 7.538], [3.024, 1.074, 8.025], [6.536, 4.872, 22.187], [7.647, 3.123, 21.897], [7.298, 10.162, 19.076], [10.369, 10.12, 21.699], [7.988, 9.672, 17.117], [7.978, 1.374, 23.711], [3.687, 1.946, 19.456], [5.169, 1.37, 23.663], [10.368, 3.116, 21.695], [3.871, 10.12, 23.286], [10.564, 6.799, 18.597], [2.399, 10.119, 21.894], [7.649, 10.125, 21.897], [3.661, 5.125, 16.883], [1.284, 1.37, 22.176], [2.025, 4.148, 17.681], [1.286, 8.37, 22.179], [2.727, 8.371, 23.709], [2.726, 1.372, 23.702], [9.123, 3.12, 23.284], [1.286, 4.869, 22.177], [9.391, 5.856, 19.824], [4.032, 5.071, 19.172], [6.51, 8.448, 20.091], [6.536, 8.374, 22.185], [9.386, 3.993, 19.116], [0.634, 10.008, 19.364], [7.993, 6.74, 18.681], [5.12, 10.123, 21.703], [2.184, 6.586, 19.355], [0.83, 3.172, 18.868], [9.123, 10.122, 23.286], [7.98, 4.871, 23.713], [3.869, 8.529, 17.443], [10.421, 1.371, 23.655], [5.17, 4.871, 23.662], [2.398, 6.62, 21.895], [6.533, 1.373, 22.186], [5.324, 9.908, 18.24], [6.066, 3.267, 13.851], [3.872, 6.619, 23.287], [3.869, 3.12, 23.286], [4.208, 0.101, 19.75], [10.366, 6.619, 21.695], [5.17, 8.37, 23.659], [3.885, 7.736, 19.563], [2.726, 4.87, 23.708], [6.513, 4.901, 20.128], [8.324, 1.329, 18.454], [9.126, 6.62, 23.287], [7.98, 8.376, 23.712], [1.035, 1.392, 19.958], [5.082, 3.354, 19.576], [6.121, 3.458, 17.9], [5.118, 6.62, 21.702], [10.421, 4.868, 23.652], [5.118, 3.12, 21.704], [2.398, 3.122, 21.89], [10.422, 8.365, 23.655], [4.084, 6.701, 12.291], [10.463, 2.078, 17.37], [7.494, 5.939, 14.737], [9.755, 0.62, 14.86], [9.209, 8.05, 17.613], [6.183, 1.205, 20.045], [7.648, 6.624, 21.902], [8.032, 3.187, 17.676], [5.681, 6.682, 19.399], [3.269, 8.933, 15.711], [2.665, 9.902, 18.619], [9.151, 9.26, 19.411], [5.168, 6.794, 17.457], [7.408, 10.153, 13.974], [3.305, 2.624, 12.951], [8.015, 1.929, 13.759], [5.73, 5.745, 13.556], [5.647, 9.695, 13.598], [10.583, 9.756, 17.392], [4.96, 0.66, 14.742], [9.215, 5.63, 15.151], [9.356, 0.682, 16.676], [9.12, 3.916, 13.675], [8.0, 2.057, 15.994], [1.315, 8.298, 20.144], [9.026, 4.638, 16.652], [9.618, 7.402, 15.757], [9.7, 9.532, 13.309], [0.554, 5.308, 14.348], [1.103, 4.947, 20.096], [3.011, 7.596, 14.091], [3.837, 5.756, 15.034], [2.547, 6.837, 17.432], [5.762, 0.574, 12.019], [4.019, 3.236, 15.953], [4.513, 2.427, 14.403], [5.414, 7.987, 14.24]]}, "notes_on_the_results": {"known_limit": "Where our DFT code holds a lanthanide's 4f shell in the core, it uses pslibrary's PAW files with an added f projector. That projector was set by agreement with VASP, so a repeat in VASP isn't wholly independent. "}, "run_times": ["melt and quench of 2 cells with the learned potential PET-MAD, 64 runs (168 atoms): 2,017 to 6,355 s each on 4 vCPUs (AMD EPYC, Intel Xeon).", "r²SCAN relaxation in our DFT code, 128 runs (168 atoms): 111 to 1,017 s each on 16 vCPUs (AMD EPYC, Intel Xeon).", "HSE06 single point in our DFT code, 4 runs (168 atoms): 610 to 1,222 s each on 16 vCPUs (AMD EPYC, Intel Xeon)."]}